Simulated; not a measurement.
{"formula": "PdCuAl3", "space_group": "Cmc2_1", "property": "plasma frequency and Fermi velocity", "method": {"name": "r²SCAN", "program": "The DFT code and BoltzTraP2 26.3.1", "known_error": "In our tests on 28 metals, its plasma frequencies missed the measured ones by 13% in the median and were mostly too high, most of all in the magnets Fe and FeSn, at 1.7 and 2.6 times the measured."}, "notes": ["BoltzTraP2 interpolated the bands from 1620 irreducible k-points. The sums over the Fermi surface are at 300 K, without spin–orbit coupling. The plasma frequency is Drude's, unscreened. All electrons are taken to have one mean free path λ, which isn't calculated. Correlations that make electrons heavier are left out."], "structure": {"cell": {"a": 4.467, "b": 13.67, "c": 4.658}, "sites": [["Pd", "4a", 0, 0.1422, 0], ["Cu", "4a", 0, 0.3602, 0.1198], ["Al", "4a", 0, 0.054, 0.5006], ["Al", "4a", 0, 0.2476, 0.5412], ["Al", "4a", 0, 0.444, 0.6234]], "relaxed_in": "r²SCAN", "starting_structure": "a calculated one from the Alexandria database"}, "values": {"plasma_frequency_eV": 3.47, "rms_fermi_velocity_1e5_m_per_s": 6.33, "resistivity_times_mean_free_path_1e-16_ohm_m2": 28.9, "lowest_plasma_frequency_eV": 2.91, "highest_plasma_frequency_eV": 4.19, "resistivity_times_mean_free_path_along_best_axis_1e-16_ohm_m2": 19.4, "resistivity_times_mean_free_path_along_worst_axis_1e-16_ohm_m2": 41.3}, "ground_state": {"method": "r²SCAN", "program": "dft", "energy_above_hull_meV_per_atom": 106, "magnetic_order": "none"}, "notes_on_the_results": {"notes": ["The plasma frequency is 4.19 eV along c, 3.19 along a and 2.91 along b, with a root mean square of 3.47. On their own k-mesh, these sums have 0.16 states per eV and atom at the Fermi level.", "The resistivity times λ is 19.4 × 10⁻¹⁶ Ω m² along c, 35.7 along a and 41.3 along b, with a harmonic mean of 28.9.", "The remaining notes are on the crystal's structure and ground state.", "The crystal lies 106 meV per atom above another structure of this formula, one built by analogy with a form of PdPtAl₃, in space group P3m1."]}, "run_times": {"this_property": ["r²SCAN single point with band energies (10 atoms, 288 k-points, bands at 102 k-points): 33 s on 4 vCPUs (Intel Xeon).", "r²SCAN single point with band energies, 7 runs (10 atoms, 288 k-points): from 11 s to 37 s (both of those: bands at 320 k-points) on 16 vCPUs, summing to 3.0 min.", "BoltzTraP2, band interpolation and Boltzmann transport, 4 runs (10 atoms, 6 bands): from 7 s (102 irreducible k-points) to 27 s (1,620 irreducible k-points) on 4 vCPUs (AMD EPYC), summing to 49 s.", "Together these used 53 vCPU-minutes."]}}